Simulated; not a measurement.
{"series": "O in place of N, in a stack of amorphous HfO₂ between TaN(001) electrodes, by its depth", "what_changes": "its depth", "about": "These values are gathered from the members' own records, and the series may have further members that aren't given here. A pair of members is compared in the methods that have both. The methods disagree on it if two put it in opposite orders, each by more than any stated margin, and it's otherwise too close to tell if one is within that margin. Signs are counted likewise. A percentage is null where the mean size is within the margin. Agreement between methods doesn't show that they're right.", "quantities": [{"quantity": "the formation energy at the electrode's Fermi level, with atoms from their elements, in eV", "methods_and_checks": ["Plane-wave PAW DFT, with waves that fade out about a cutoff of 510 eV and end at 561, a shifted 2×2×1 k-mesh and 0.2 eV of Gaussian smearing, extrapolated to none. The meta-GGA r²SCAN relaxed all the atoms, and so did the screened hybrid HSE06 for a defect that was put over 3.5 Å into the oxide. The other values, with the meta-GGA LAK's and the GGA PBEsol's, are single points on r²SCAN's structures. Each functional's last run had a search for lower electronic states, and a free spin unless a note says otherwise. A hybrid gives the oxide the widest gap of these, and is the least suited to the metal. Against 10 measured barriers for electrons, in stacks with stoichiometric interfaces, HSE06 was 1.34 eV off on average (42% of their size), mostly too low. That failed our check, as it did no better between like cases than predicting no change. Against 8 measured barriers for electrons, in stacks with oxidised interfaces, HSE06 was 0.80 eV off on average (25% of their size), mostly too low. That failed our check, as it did no better between like cases than predicting no change. A defect's shift of the barrier had the measured sign in 9 of 9 cases in HSE06, as a median over sites, though 7 of those medians were under 0.1 eV. No formation energy or size of a shift was checked. The members also differ in their sites' own bonding. The cell is neutral, so any charge on the defect comes from the electrodes, whose Fermi level sets it. Every value is for this cell's 8.0 × 10¹³ defects per cm², with no correction to a lone defect. Inside the oxide that density favours smaller charges, lowers a positive defect's levels and raises a negative one's. No value has vibrations or temperature. "], "members": [{"member": "4.5 Å inside the electrode from interface 1, where N60 had six Ta", "HSE06": -0.72, "LAK": -0.91, "r²SCAN": -0.89, "PBEsol": -0.79}, {"member": "in the electrode's outer plane at interface 1, where N122 had five Ta and one Hf", "HSE06": -0.88, "LAK": -1.05, "r²SCAN": -0.99, "PBEsol": -0.83}], "agreement": {"margin": 0.05, "all methods": {"on_each_member's_sign": {"agree": 2, "disagree": 0}, "on_each_pair's_order": {"agree": 0, "disagree": 0, "too_close_to_tell": 1}}, "LAK against HSE06": {"on_each_member's_sign": {"agree": 2, "disagree": 0}, "on_each_pair's_order": {"agree": 1, "disagree": 0}, "mean_difference": -0.18, "mean_absolute_difference_as_percent_of_the_mean_size": 22.5, "mean_absolute_difference_in_changes_between_members_as_percent_of_their_mean_size": 12.5}, "r²SCAN against HSE06": {"on_each_member's_sign": {"agree": 2, "disagree": 0}, "on_each_pair's_order": {"agree": 1, "disagree": 0}, "mean_difference": -0.14, "mean_absolute_difference_as_percent_of_the_mean_size": 17.5, "mean_absolute_difference_in_changes_between_members_as_percent_of_their_mean_size": 37.5}, "PBEsol against HSE06": {"on_each_member's_sign": {"agree": 2, "disagree": 0}, "on_each_pair's_order": {"agree": 0, "disagree": 0, "too_close_to_tell": 1}, "mean_difference": -0.01, "mean_absolute_difference_as_percent_of_the_mean_size": 7.5, "mean_absolute_difference_in_changes_between_members_as_percent_of_their_mean_size": 75.0}}}, {"quantity": "the shift of the electron barrier at the nearer interface, in eV", "methods_and_checks": ["Plane-wave PAW DFT, with waves that fade out about a cutoff of 510 eV and end at 561, a shifted 2×2×1 k-mesh and 0.2 eV of Gaussian smearing, extrapolated to none. The meta-GGA r²SCAN relaxed all the atoms, and so did the screened hybrid HSE06 for a defect that was put over 3.5 Å into the oxide. The other values, with the meta-GGA LAK's and the GGA PBEsol's, are single points on r²SCAN's structures. Each functional's last run had a search for lower electronic states, and a free spin unless a note says otherwise. A hybrid gives the oxide the widest gap of these, and is the least suited to the metal. Against 10 measured barriers for electrons, in stacks with stoichiometric interfaces, HSE06 was 1.34 eV off on average (42% of their size), mostly too low. That failed our check, as it did no better between like cases than predicting no change. Against 8 measured barriers for electrons, in stacks with oxidised interfaces, HSE06 was 0.80 eV off on average (25% of their size), mostly too low. That failed our check, as it did no better between like cases than predicting no change. A defect's shift of the barrier had the measured sign in 9 of 9 cases in HSE06, as a median over sites, though 7 of those medians were under 0.1 eV. No formation energy or size of a shift was checked. The members also differ in their sites' own bonding. The cell is neutral, so any charge on the defect comes from the electrodes, whose Fermi level sets it. Every value is for this cell's 8.0 × 10¹³ defects per cm², with no correction to a lone defect. Inside the oxide that density favours smaller charges, lowers a positive defect's levels and raises a negative one's. No value has vibrations or temperature. "], "members": [{"member": "4.5 Å inside the electrode from interface 1, where N60 had six Ta", "HSE06": 0.02, "LAK": 0.02, "r²SCAN": 0.02, "PBEsol": 0.01}, {"member": "in the electrode's outer plane at interface 1, where N122 had five Ta and one Hf", "HSE06": -0.08, "LAK": -0.08, "r²SCAN": -0.07, "PBEsol": -0.06}], "agreement": {"margin": 0.02, "all methods": {"on_each_member's_sign": {"agree": 1, "disagree": 0, "too_close_to_tell": 1}, "on_each_pair's_order": {"agree": 1, "disagree": 0}}, "LAK against HSE06": {"on_each_member's_sign": {"agree": 1, "disagree": 0, "too_close_to_tell": 1}, "on_each_pair's_order": {"agree": 1, "disagree": 0}, "mean_difference": 0.0, "mean_absolute_difference_as_percent_of_the_mean_size": 0.0, "mean_absolute_difference_in_changes_between_members_as_percent_of_their_mean_size": 0.0}, "r²SCAN against HSE06": {"on_each_member's_sign": {"agree": 1, "disagree": 0, "too_close_to_tell": 1}, "on_each_pair's_order": {"agree": 1, "disagree": 0}, "mean_difference": 0.005, "mean_absolute_difference_as_percent_of_the_mean_size": 10.0, "mean_absolute_difference_in_changes_between_members_as_percent_of_their_mean_size": 10.0}, "PBEsol against HSE06": {"on_each_member's_sign": {"agree": 1, "disagree": 0, "too_close_to_tell": 1}, "on_each_pair's_order": {"agree": 1, "disagree": 0}, "mean_difference": 0.005, "mean_absolute_difference_as_percent_of_the_mean_size": 30.0, "mean_absolute_difference_in_changes_between_members_as_percent_of_their_mean_size": 30.0}}}]}